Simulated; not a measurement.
{"formula": "RbNa3(NO3)4", "space_group": "R32", "property": "band gap", "method": {"name": "HSE06, without phonons or spin–orbit coupling, but for the values that name the coupling", "program": "dft", "known_error": "In our tests on crystals other than halides to which it gave 4 to 6 eV, HSE06 missed 14 measured band gaps by 0.4 eV on average, nearly always too narrow, and 28 edges of absorption by as much, either way."}, "notes": ["The nitrate ion also absorbs light near 4.1 eV, by an excitation within the ion, which a band gap leaves out (in water at 303 nm: Holliman et al., 2017, Sci. Rep. 7, 11105).", "Coordinates of k are in the reciprocal axes of the conventional cell."], "values": {"band_gap_eV": 4.95, "gap_type": "direct", "valence_top_at": "zone-boundary point k = (0, 1, 0.5)", "conduction_bottom_at": "zone-boundary point k = (0, 1, 0.5)", "least_direct_gap_eV": 4.95, "band_gap_with_spin_orbit_eV": 4.95}, "structure": {"cell": {"a": 10.445, "c": 8.825}, "sites": [["Rb", "3a", 0, 0, 0], ["Na", "9d", 0.5369, 0, 0], ["N", "3b", 0, 0, 0.5], ["N", "9e", 0.4632, 0, 0.5], ["O", "9e", 0.5839, 0, 0.5], ["O", "9e", 0.88, 0, 0.5], ["O", "18f", 0.0125, 0.2166, 0.8062]], "relaxed_in": "r²SCAN", "starting_structure": "a calculated one from the Alexandria database"}, "ground_state": {"method": "r²SCAN", "program": "dft", "energy_above_hull_meV_per_atom": 22, "band_gap_eV": 3.45, "magnetic_order": "none"}, "notes_on_the_results": {"notes": ["The valence bands are as high at Γ, to within 0.01 eV.", "Spin–orbit coupling doesn't change the gap in r²SCAN on this structure, and so is taken not to change HSE06's."]}, "run_times": {"this_property": ["HSE06 single point with band energies (20 atoms, 3×3×3 k-mesh, bands at 3 k-points): 18 s on 16 vCPUs (Intel Xeon).", "r²SCAN+SOC single point with band energies (20 atoms, 54 k-points, with a search for the band edges over many further k-points): 35 s on 16 vCPUs (Intel Xeon).", "Together these used 14 vCPU-minutes.", "Of these, the runs added for a study of the band edges with spin–orbit coupling (methods run: r²SCAN+SOC) used 9.3 vCPU-minutes.", "A calculation may also rest on runs that weren't added for it."]}}